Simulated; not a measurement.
{"formula": "YMg30MnO32", "space_group": "P4/mmm", "property": "magnetic ground state among collinear orders", "method": {"name": "r²SCAN+U (U = 1.7 eV on Mn)", "program": "dft", "known_error": "On oxides and halides with a U in our tests, it told rightly whether a magnet has a net moment or is an antiferromagnet in 158 of 184, missed measured ordered moments by 0.3 μB on average, and gave an order to 10 of 11 that really have none. Its competing phases and elements may have used any of our builds. Put on one zero, their energies agreed within 0.13 meV per atom in nine of ten, but about one magnetic run in fifty ended in another state."}, "notes": ["The moments are spins alone, and a site's is that within a sphere whose radius is about 0.4 of its atom's shortest bond.", "A label such as O2 counts that element's sites, in the structure's order.", "Moments that are too large can reverse the polarisation's sign, as they do in iron."], "caution": "Some of these results are doubtful; see the notes after them.", "values": {"magnetic_order": "ferromagnetic", "kind_of_order_is_decided_in_this_method": false, "net_moment_μB_per_formula_unit": 4.59, "magnetisation_T": 0.087, "site_moments_μB": {"Mn": 3.9, "O2": 0.04, "O6": 0.03}, "spin_polarisation_at_fermi_level_percent": -79, "list_of_orders": [{"order": "spins opposed in all of the Mn–Mn pairs at 8.50 Å and none at 8.52 Å", "energy_meV_per_magnetic_atom": -0.5}, {"order": "parallel spins", "energy_meV_per_magnetic_atom": 0}, {"order": "spins opposed in all of the Mn–Mn pairs at 8.50 Å and half at 8.52 Å", "energy_meV_per_magnetic_atom": 1.7}, {"order": "spins opposed in none of the Mn–Mn pairs at 8.50 Å and all at 8.52 Å", "energy_meV_per_magnetic_atom": 1.7}]}, "structure": {"cell": {"a": 8.518, "c": 8.503}, "sites": [["Y", "1a", 0, 0, 0], ["Mg", "1b", 0, 0, 0.5], ["Mg", "1d", 0.5, 0.5, 0.5], ["Mg", "2e", 0, 0.5, 0.5], ["Mg", "2f", 0, 0.5, 0], ["Mg", "4j", 0.2573, 0.2573, 0], ["Mg", "4k", 0.2513, 0.2513, 0.5], ["Mg", "8s", 0.2568, 0, 0.2561], ["Mg", "8t", 0.2507, 0.5, 0.2509], ["Mn", "1c", 0.5, 0.5, 0], ["O", "2g", 0, 0, 0.2597], ["O", "2h", 0.5, 0.5, 0.259], ["O", "4i", 0, 0.5, 0.2534], ["O", "4l", 0.2584, 0, 0], ["O", "4m", 0.2508, 0, 0.5], ["O", "4n", 0.2394, 0.5, 0], ["O", "4o", 0.2489, 0.5, 0.5], ["O", "8r", 0.2496, 0.2496, 0.2497]], "relaxed_in": "r²SCAN+U (U = 1.7 eV on Mn)", "starting_structure": "a calculated one from the Materials Project"}, "ground_state": {"method": "r²SCAN+U", "program": "dft", "energy_above_hull_meV_per_atom": 77}, "notes_on_the_results": {"notes": ["By their coarse meshes of k-points, the list's energies can be several meV off.", "The polarisation is averaged over about 0.1 eV, and is negative since it favours the minority spin.", "The lowest calculated mixture of competing phases rests on the fitted energy of Mn, with which that metal's compounds are usually off by 0.1 eV for each of its atoms, and seldom by over 0.3. Alloys and other metal-rich compounds of Mn are left out in r²SCAN+U, and one of them might lower the mixture.", "The magnetic order is undecided, since the lowest states are too close to rank with confidence. One of them has opposed spins and no net moment, and the values are for another.", "No state is clearly lower than this one, of those found from eight collinear starts. The list's distances and energies, per Mn, are from rougher runs with fewer k-points, on the structure relaxed from parallel spins. With the full k-points, and relaxed only where that promised a gain, the best other state lies 0.7 meV per Mn lower. That is so slight that parallel spins are shown by convention. The list leaves out further states, from +1.8 up.", "The electrons with a U may settle in several states, and this is the lowest that a search found in this cell.", "The ground state's Fermi level lies about 0.9 eV above a gap of about 2.6 eV, with 1 electron between them for every 64 atoms.", "The crystal comes out as a metal with its U, which suits insulators: a U favours moments, and an order of charges or orbitals that would open a gap can be missed."]}}